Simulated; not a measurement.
{"subject": "Segregation of P to the coincidence interface of Rh(111) with Ti(0001)", "series": ["Guests at the coincidence interface of Rh(111) with Ti(0001), in which the guest changes", "P at the interfaces of Rh (fcc), in which the other material or the faces that meet changes"], "method": "Plane-wave PAW r²SCAN, at a cutoff of 450 eV, with no spin–orbit coupling, zero-point energy or entropy. The periodic cell has 148 sites and one guest for every 1.00 nm² of the interface, 10.7 Å from its images. Its size is fixed, and its second interface, whose atoms are held, is 13.2 Å away across the Rh. The learned potential PET-MAD proposed forms at the interface from 72 starts. r²SCAN relaxed 8 of those forms, mostly the likeliest to be lowest. The perfect crystal, in a cell of 108 sites, was searched likewise. The starts had the guest both on sites and in holes, and an atom that it replaces goes to the perfect crystal. A guest beside a vacancy wasn't tried, and a large one may lie lower there. Nor was it tried on the sites of the Ti or inside that, where it may lie lower. Relaxations ran to 0.015 eV/Å, looser than the program's default, on 4 k-points with a Gaussian smearing of 0.25 eV. Each energy is a single point on 25 k-points, at a smearing of 0.15 eV, with a search for lower electronic states, extrapolated to no smearing. In those the program solves a few k-points and interpolates to the rest, which isn't its default, and the search's trials take a coarser mesh. The other cells' meshes are about as dense. The other methods are such single points on r²SCAN's lowest structures, scaled to their own volume of Rh: PBEsol (360 eV, lengths × 0.9943) and RPBE (360 eV, lengths × 1.0142). Neighbours are an element's atoms up to 1.25 times as far as its nearest. A Bader charge is left out where the program warned that the basins are ill-defined. A segregation energy is a form's energy less that of the guest's lowest form in the perfect crystal, so a negative one means that the interface binds it. Whether the guest would dissolve or precipitate isn't tested.", "known_errors": "In our tests on 6 cases at interfaces, twice the area moved the lowest segregation energy by 0.04 eV on average (8% of the mean size, and at most 0.11 eV), and the change in the work of separation by 0.07 eV on average (8% of the mean size, and at most 0.18 eV). Harder searches on other potentials found a form over 0.05 eV lower, in the bulk or at the interface, in none of 20 random cases, and on the faces in 4 of 20. None of those tests had a compound wire or SiO2. ", "lab_check": "Too few measurements could be compared to pass or fail our segregation energies at interfaces. Against the only one, a loosely measured enthalpy at Al's interface with Al₂O₃, r²SCAN bound the guest too weakly, by 57% of the measured size.", "clean_interface": {"method": "r²SCAN", "surface_cells_of_wire_and_partner": [16, 13], "angle_between_their_shortest_lattice_vectors_deg": 13.9, "wire_strain_percent": 0, "partner_principal_strains_percent": [1.6, 1.6], "wire_thickness_A": 13.2, "partner_thickness_A": 9.0, "wire_atoms_in_a_full_layer": 16, "wire_atoms_added_at_the_interface": 0, "wires_outer_layers": [{"atoms": 16, "spacing_from_the_partners_first_layer_A": 2.08}], "pairs_across_the_interface": {"Rh-Ti": {"shortest_A": 2.28, "within_3.62_A": {"pairs_per_nm2": 54.0, "mean_A": 2.86}}}, "work_of_separation_J_m2": 5.47, "work_of_parting_one_layer_within_the_wire_J_m2": 3.25, "found_by": "learned potentials' searches over translations and the number of the wire's atoms, with the lowest forms relaxed in r²SCAN. The orientation and termination were chosen, and the interface was kept sharp."}, "in_the_perfect_crystal": [{"form": "in place of Rh", "r²SCAN": {"site_without_the_guest": {"neighbours": "12 Rh at a mean 2.69 Å", "Voronoi_volume_A3": 13.7}, "guest_to_neighbours_A": {"Rh": [2.5, 2.52, 2.52, 2.54, 2.65, 2.65, 2.69, 2.69, 2.81, 2.82, 2.83, 2.85]}, "guest_Voronoi_volume_A3": 13.4, "largest_move_of_the_host_A": 0.03, "guest_Bader_charge_e": -0.08}}, {"form": "interstitial", "r²SCAN": {"nearest_site_of_the_clean_cell_A": 1.9, "guest_to_neighbours_A": {"Rh": [2.15, 2.15, 2.15, 2.15, 2.15, 2.15]}, "guest_Voronoi_volume_A3": 9.9, "largest_move_of_the_host_A": 0.25, "guest_Bader_charge_e": 0.57, "above_the_lowest_eV": 1.03}}], "at_the_interface": [{"form": "in place of Rh, 1.1 Å from the plane", "such_places_per_nm2": 3.0, "r²SCAN": {"site_without_the_guest": {"neighbours": "1 Ti at a mean 2.28 Å and 9 Rh at a mean 2.69 Å", "Voronoi_volume_A3": 13.9}, "guest_off_that_site_A": 0.53, "guest_to_neighbours_A": {"Rh": [2.31, 2.32, 2.33, 2.52, 2.56, 2.58, 2.83, 2.83, 2.86], "Ti": [2.38]}, "guest_Voronoi_volume_A3": 12.1, "largest_move_of_the_host_A": 0.44, "segregation_energy_eV": -0.95}}, {"form": "in place of Rh, 1.1 Å from the plane", "such_places_per_nm2": 3.0, "r²SCAN": {"site_without_the_guest": {"neighbours": "1 Ti at a mean 2.34 Å and 9 Rh at a mean 2.71 Å", "Voronoi_volume_A3": 13.9}, "guest_off_that_site_A": 0.48, "guest_to_neighbours_A": {"Rh": [2.3, 2.33, 2.42, 2.43, 2.53, 2.57, 2.77], "Ti": [2.55]}, "guest_Voronoi_volume_A3": 12.6, "largest_move_of_the_host_A": 0.38, "segregation_energy_eV": -0.46}}, {"form": "in place of Rh, 3.3 Å from the plane", "such_places_per_nm2": 3.0, "r²SCAN": {"site_without_the_guest": {"neighbours": "12 Rh at a mean 2.70 Å", "Voronoi_volume_A3": 13.9}, "guest_off_that_site_A": 0.41, "guest_to_neighbours_A": {"Rh": [2.35, 2.42, 2.42, 2.44, 2.55, 2.6, 2.64, 2.82]}, "guest_Voronoi_volume_A3": 13.1, "largest_move_of_the_host_A": 0.71, "guest_Bader_charge_e": -0.04, "segregation_energy_eV": -0.26}}, {"form": "in place of Rh, 3.4 Å from the plane (the tightest site)", "such_places_per_nm2": 1.0, "r²SCAN": {"site_without_the_guest": {"neighbours": "12 Rh at a mean 2.69 Å", "Voronoi_volume_A3": 13.7}, "guest_off_that_site_A": 0.31, "guest_to_neighbours_A": {"Rh": [2.35, 2.47, 2.48, 2.49, 2.5, 2.56, 2.6, 2.8]}, "guest_Voronoi_volume_A3": 13.1, "largest_move_of_the_host_A": 0.58, "guest_Bader_charge_e": -0.05, "segregation_energy_eV": -0.23}}, {"form": "in place of Rh, 1.0 Å from the plane", "such_places_per_nm2": 3.0, "r²SCAN": {"site_without_the_guest": {"neighbours": "3 Ti at a mean 2.70 Å and 9 Rh at a mean 2.71 Å", "Voronoi_volume_A3": 13.9}, "guest_off_that_site_A": 0.36, "guest_to_neighbours_A": {"Rh": [2.4, 2.43, 2.47, 2.48, 2.56, 2.6, 2.71, 2.82, 2.99], "Ti": [2.77, 2.8, 3.17]}, "guest_Voronoi_volume_A3": 13.1, "largest_move_of_the_host_A": 0.31, "segregation_energy_eV": -0.21}}, {"form": "in place of Rh, 1.0 Å from the plane", "such_places_per_nm2": 3.0, "r²SCAN": {"site_without_the_guest": {"neighbours": "2 Ti at a mean 2.55 Å and 9 Rh at a mean 2.72 Å", "Voronoi_volume_A3": 14.0}, "guest_off_that_site_A": 0.39, "guest_to_neighbours_A": {"Rh": [2.35, 2.48, 2.5, 2.53, 2.58, 2.61, 2.68, 2.71], "Ti": [2.63, 2.91]}, "guest_Voronoi_volume_A3": 13.1, "largest_move_of_the_host_A": 0.27, "segregation_energy_eV": -0.17}}, {"form": "in place of Rh, 1.0 Å from the plane (the roomiest site)", "such_places_per_nm2": 3.0, "r²SCAN": {"site_without_the_guest": {"neighbours": "3 Ti at a mean 2.71 Å and 9 Rh at a mean 2.72 Å", "Voronoi_volume_A3": 14.1}, "guest_off_that_site_A": 0.5, "guest_to_neighbours_A": {"Rh": [2.34, 2.38, 2.42, 2.43, 2.5, 2.59, 2.79, 2.87], "Ti": [2.68, 3.2]}, "guest_Voronoi_volume_A3": 13.1, "largest_move_of_the_host_A": 0.31, "segregation_energy_eV": -0.1}}], "lowest_form": {"segregation_energy_eV": {"r²SCAN": -0.95, "PBEsol": -0.94, "RPBE": -0.93}, "agreement": "The methods agree on the sign. In r²SCAN, PBEsol and RPBE the interface binds the guest. They span 0.02 eV, or 2% of the largest."}, "cohesion": {"method": "The cell is parted between its two materials by 13 Å of vacuum, with a dipole correction, and relaxed. The change in the work of separation is the guest's energy on the faces less that in its lowest form at the interface (Rice and Wang's measure), so a positive one strengthens it and a negative one embrittles it. This is ideal brittle parting, with no plasticity, and it matters only as far as the guest gathers there. r²SCAN relaxed 4 of the potential's forms on the faces. The two materials stay joined at the cell's second interface.", "lab_check": "This sort missed its lab check, of the sign of a guest's effect on adhesion. With the guest in the lowest form that counted on either face, r²SCAN (in some cases r²SCAN+rVV10) had the right sign in 12 of 13 cases where it lowers a measured adhesion, and in 6 of 11 where it raises one (3 of 11 before we found values on oxides' faces unsound, and stopped counting them). With the guest kept on the wire's face those were 9 of 13 and 9 of 11. Most of the measurements are loose, and a bare face can be far more reactive than a real one.", "doubts": ["Some of these results are doubtful; see the notes after them."], "with_the_guest_on_the_face_of_the_wire": {"form": "added, 1.6 Å beyond the outermost plane of the face of Rh", "r²SCAN": {"guest_to_neighbours_A": {"Rh": [2.23, 2.23, 2.23]}, "largest_move_of_the_host_A": 0.12, "guest_Bader_charge_e": 0.15, "change_in_work_function_eV": 0.05, "segregation_energy_eV": -1.88}, "change_in_work_of_separation_eV_per_guest": {"r²SCAN": -0.93, "PBEsol": -0.76, "RPBE": -0.86}}, "with_the_guest_on_the_face_of_the_other_material": {"form": "added, 1.6 Å beyond the outermost plane of the face of Ti", "r²SCAN": {"guest_to_neighbours_A": {"Ti": [2.38, 2.39, 2.65, 2.7]}, "largest_move_of_the_host_A": 0.37, "change_in_work_function_eV": 0.32}}, "notes_on_the_results": {"doubts": ["In r²SCAN, PBEsol and RPBE, on the faces, the cell without the guest is magnetic, and the guest can change its moments.", "The clean Rh parts more easily within itself, so this isn't where the joint would break, and its own atoms may also gain by staying on the other face."]}}, "structure": {"about": "The lowest form at the interface, relaxed in r²SCAN, in Å, from the guest outwards. The interface is normal to z.", "cell": [[10.749, 0.0, 0.0], [-5.375, 9.309, 0.0], [-5.375, 3.103, 22.149]], "atoms": "P 0.00 0.00 0.00; Rh -1.36 0.78 -1.69; Rh 0.01 -1.58 -1.70; Rh 1.38 0.79 -1.70; Ti 0.08 -0.19 2.37; Rh -1.10 2.18 0.62; Rh 2.49 -0.18 0.57; Rh -1.33 -2.12 0.59; Rh 1.54 2.29 0.62; Rh -2.75 0.09 0.66; Rh 1.27 -2.49 0.60; Rh -2.72 -1.55 -1.66; Rh 0.06 3.13 -1.67; Rh 2.71 -1.61 -1.68; Ti -2.11 1.95 2.69; Ti 0.73 2.73 2.75; Ti -2.78 -1.07 2.73; Ti 3.04 0.61 2.65; Ti -0.74 -3.15 2.64; Ti 2.25 -2.25 2.70; Rh -1.34 -0.77 -3.88; Rh 0.01 1.57 -3.87; Rh 1.35 -0.78 -3.88; Rh -2.64 3.08 -1.65; Rh -1.33 -3.85 -1.66; Rh 4.02 0.73 -1.67; Rh -4.05 0.76 -1.66; Rh 2.73 3.12 -1.67; Rh 1.37 -3.92 -1.67; Rh 0.12 4.59 0.66; Rh -4.00 2.33 0.61; Rh -4.02 -2.31 0.68; Rh 3.99 -2.44 0.65; Rh -2.70 1.56 -3.88; Rh 0.02 -3.12 -3.89; Rh 2.72 1.57 -3.88; Ti -1.51 0.25 4.89; Ti 1.30 0.87 4.88; Ti 0.43 -1.88 4.89; Rh -2.64 4.53 0.67; Rh 5.27 -0.06 0.65; Rh -2.67 -3.08 -3.85; Rh -1.32 3.88 -3.85; Rh -4.03 -0.76 -3.85; Rh 4.04 -0.78 -3.85; Rh 2.70 -3.12 -3.86; Rh 1.37 3.90 -3.85; Ti -4.83 1.20 2.67; Ti -1.23 4.87 2.69; Rh 5.38 -1.57 -1.64; Rh 4.06 -3.90 -1.64; Ti -0.81 3.14 5.00; Ti 5.11 -1.62 2.70; Rh 0.00 0.02 -6.04; Ti 3.43 -1.17 4.96; Ti -2.40 -2.69 4.98; Rh -5.35 3.08 -1.67; Ti -4.09 4.13 2.71; Ti 2.14 3.78 4.96; Rh 1.34 -2.31 -6.04; Rh 2.70 0.01 -6.03; Rh -2.68 0.02 -6.05; Rh 1.36 2.36 -6.03; Rh -1.35 -2.32 -6.05; Rh -1.33 2.37 -6.04; Ti -3.66 2.39 5.00; Ti -4.44 -0.47 4.96; Rh -4.01 3.87 -3.86; Rh -5.37 1.56 -3.86; Rh -6.63 2.25 0.59; Rh -5.36 4.57 0.61; Ti 0.09 -0.33 7.22; Rh 5.39 -3.10 -3.85; Rh 4.04 -2.31 -6.04; Rh 0.01 -4.65 -6.06; Rh -4.02 2.34 -6.06; Rh 4.05 2.34 -6.05; Ti 0.89 2.54 7.25; Ti -1.95 1.78 7.27; Ti -2.85 5.26 4.98; Ti 3.00 0.44 7.25; Ti -2.76 -1.02 7.29; Ti 2.14 -2.39 7.25; Rh 6.74 -3.87 -1.64; Ti -0.71 -3.20 7.29; Rh 2.70 -4.63 -6.05; Ti 5.44 -3.35 4.95; Rh 5.39 0.01 -6.05; Ti -7.04 3.38 2.67; Rh 1.35 0.81 -8.18; Rh -0.03 -1.53 -8.22; Ti -6.51 1.67 4.97; Rh -1.33 0.85 -8.22; Ti 7.05 -3.83 2.71; Rh -6.69 3.89 -3.86; Rh 2.65 -1.53 -8.22; Ti -1.19 4.73 7.30; Rh -2.69 -1.50 -8.25; Rh 0.01 3.18 -8.21; Ti -5.73 4.52 4.98; Ti -4.86 1.15 7.30; Ti 5.05 -1.72 7.30; Rh 1.33 -3.85 -8.25; Rh 2.72 3.12 -8.22; Rh 4.06 0.79 -8.22; Rh -4.01 0.82 -8.25; Rh -1.34 -3.87 -8.25; Rh -2.68 3.16 -8.25; Rh -7.95 4.70 0.65; Ti -4.04 3.98 7.33; Rh 5.38 -4.62 -6.04; Rh 6.72 -2.31 -6.05; Ti 1.34 0.84 9.50; Ti -1.49 0.07 9.58; Ti 0.41 -2.07 9.56; Rh 4.01 -3.83 -8.25; Rh 5.37 -1.53 -8.25; Ti -0.71 3.10 9.56; Ti 3.42 -1.23 9.58; Ti -2.44 -2.81 9.55; Rh -5.35 3.12 -8.24; Ti -3.46 2.25 9.57; Rh 1.24 -0.69 -10.41; Ti -4.36 -0.61 9.55; Rh 0.07 1.69 -10.41; Ti -6.98 3.27 7.28; Rh -1.41 -0.63 -10.50; Rh 2.71 1.51 -10.41; Rh -0.10 -3.04 -10.54; Rh -2.61 1.69 -10.53; Rh 8.07 -4.64 -6.04; Ti 0.07 5.94 9.55; Rh 2.58 -3.01 -10.53; Rh 3.99 -0.80 -10.50; Ti -2.85 5.28 9.57; Rh 6.73 -3.84 -8.25; Ti -6.42 1.49 9.56; Rh 1.34 -5.37 -10.56; Rh 5.42 1.53 -10.54; Ti -5.79 4.30 9.57; Rh 5.41 -3.04 -10.54; Rh 4.07 -5.28 -10.54; Rh 6.70 -0.75 -10.54; Ti -9.04 5.39 7.30; Ti -8.66 3.67 9.58; Rh 8.04 -3.01 -10.54; Rh 6.81 -5.35 -10.50; Rh 9.43 -5.47 -10.53"}, "run_times": ["relaxations with the learned potential PET-MAD, which propose the guest's sites, 3 runs (108 to 148 atoms): 115 to 510 s each on 16 vCPUs (AMD EPYC).", "r²SCAN relaxation, 16 runs (108 to 149 atoms): 100 to 2,698 s each on 8 vCPUs (AMD EPYC, AMD EPYC 9755, Intel Xeon).", "r²SCAN single point, with a search for lower electronic states, in the DFT code, 3 runs (108 to 148 atoms): 33 to 48 s each on one H200.", "r²SCAN single point, with a search for lower electronic states, in the DFT code, 4 runs (109 to 149 atoms): 35 to 68 s each on one H100.", "PBEsol stresses of the perfect crystal, for its lattice, in the DFT code (1 atoms): 6 s on 16 vCPUs (AMD EPYC).", "PBEsol single point, with a search for lower electronic states, in the DFT code, 2 runs (108 atoms): 144 to 214 s each on 8 vCPUs (AMD EPYC).", "RPBE stresses of the perfect crystal, for its lattice, in the DFT code (1 atoms): 5 s on 16 vCPUs (AMD EPYC).", "RPBE single point, with a search for lower electronic states, in the DFT code, 2 runs (108 atoms): 247 to 356 s each on 8 vCPUs (AMD EPYC).", "r²SCAN single point, with a search for lower electronic states, in the DFT code, 8 runs (148 atoms): 1,066 to 4,526 s each on 16 vCPUs (AMD EPYC, Intel Xeon).", "PBEsol single point, with a search for lower electronic states, in the DFT code, 5 runs (148 to 149 atoms): 40 to 49 s each on one H100.", "PBEsol single point, with a search for lower electronic states, in the DFT code (148 atoms): 2,052 s on 16 vCPUs (Intel Xeon).", "RPBE single point, with a search for lower electronic states, in the DFT code, 5 runs (148 to 149 atoms): 31 to 39 s each on one H100.", "RPBE single point, with a search for lower electronic states, in the DFT code (148 atoms): 854 s on 16 vCPUs (AMD EPYC).", "r²SCAN relaxation (148 atoms): 29 s on one H200.", "r²SCAN relaxation, 5 runs (148 to 149 atoms): 36 to 70 s each on one H100."]}